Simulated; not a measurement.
{"formula": "V2Fe2Au", "space_group": "P4/mbm", "property": "Mössbauer parameters", "of": {"nucleus": "197Au"}, "method": {"name": "r²SCAN", "program": "dft", "known_error": "Those of linear gold(I) were 11 to 38% too small, and those of square-planar gold(III) up to 1.9 mm/s off, most of all where the measured one is near zero. These runs use the DFT code's usual PAW data, as the ground state did."}, "notes": ["The hyperfine field rests on the calculated magnetic order, leaves out its orbital and dipolar parts, which can be as large, and isn't given as a value. It has hardly been tested at this nucleus, and may be several times off.", "Spin–orbit coupling is left out, which can move the gradients at and beside Au. In our tests it moved some heavy elements' by next to nothing, and Bi's in Bi₂Se₃ by over half.", "The gradients are those of the magnetic state, whose order, uneven filling of the orbitals or slight distortion can give a site a gradient or an asymmetry that the structure's symmetry forbids.", "The line was fitted to shifts from −1.47 to +2.45 mm/s, so one outside that range may be further off.", "The remaining notes are on the crystal's structure and ground state.", "r²SCAN puts the magnetic metals Cr, Fe and Co too low in energy beside many of their compounds, so one that has been made can seem unstable, most of all where that element is among its competing phases.", "r²SCAN can give a metal moments that are too large, or that the real one lacks, and can choose the wrong order.", "r²SCAN's large moments on V made several metals' volumes over 5% too large in our tests."], "values": {"sites": {"Au": {"isomer_shift_mm_per_s": null, "quadrupole_splitting_mm_per_s": 1.78, "Vzz_1e21_V_per_m2": 16.8, "asymmetry": 0, "Vzz_axis": "along c (towards a neighbouring Au)", "contact_hyperfine_field_T": null}}}, "structure": {"cell": {"a": 6.933, "c": 2.843}, "sites": [["V", "4g", 0.1652, 0.6652, 0], ["Fe", "4h", 0.3696, 0.8696, 0.5], ["Au", "2b", 0, 0, 0.5]], "relaxed_in": "r²SCAN", "starting_structure": "a calculated one from the Alexandria database"}, "ground_state": {"method": "r²SCAN", "program": "dft", "energy_above_hull_meV_per_atom": 226, "magnetic_order": "ferrimagnetic"}, "notes_on_the_results": {"notes": ["The parameters are for atoms at rest. Velocities are for the γ ray of 77.3 keV. The splitting has the sign of eQVzz, for the ground level's tabulated quadrupole moment Q of +547 mb (Stone, IAEA, INDC(NDS)-0833, 2021).", "At Au the isomer shift comes out as +2.83 mm/s.", "At Au the calculation gives a contact hyperfine field of +110.2 T, counted as positive along the crystal's net spin moment.", "By Löwdin's projections in the DFT code, Au's d orbitals hold 9.62 electrons, and dxy + dx²−y² − (dxz + dyz)/2 − dz² is −0.06, with z along the axis of Vzz. These counts move charge from anions to cations, so they compare only between sites with like neighbours, and to about 0.03 electron. A positive imbalance makes Vzz more positive, but uneven p orbitals, which aren't counted, often outweigh it.", "The isomer shift is against a source in Pt, from the density at the nucleus by a straight line that is fitted to the measured shifts of 12 sites. It misses those by nearly a fifth of their range, so the shift isn't given as a value."]}, "run_times": {"this_property": ["r²SCAN single point with electric field gradients (10 atoms, 2,916 k-points, spin-polarised): 58 s on 16 vCPUs (Intel Xeon).", "r²SCAN single point with electric field gradients on a coarser k-mesh as a check (10 atoms, 1,372 k-points, spin-polarised): 99 s on 4 vCPUs (Intel Xeon).", "r²SCAN single point (10 atoms, 600 k-points, spin-polarised): 3.2 min on 4 vCPUs (Intel Xeon).", "Together these used 35 vCPU-minutes."]}}